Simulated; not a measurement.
{"formula": "K4Y3US8", "space_group": "R-3m", "property": "Bader charges", "method": {"name": "r²SCAN+rVV10, with Bader's analysis of the density", "program": "our DFT code", "known_error": "In our tests on over 100 crystals, our DFT code's and VASP's mean charges of an element differed by 0.01 e in the median, and by about 0.3 e at most, in perchlorates, where our DFT code's match a calculation with all the electrons."}, "notes": ["A Bader charge is not an oxidation state: in a salt it's usually smaller, and in an alloy it also counts how the atoms share the space.", "Our own script averages the atoms' charges, and gives any maximum of the density on a bond between two like atoms of a non-metal or metalloid to those atoms.", "The values leave out spin–orbit coupling.", "The remaining notes are on the crystal's structure and ground state.", "A partly filled 5f shell has several states in r²SCAN, and a calculation can end in one that is up to 0.1 eV per atom above the lowest, with another gap and another ranking of the magnetic orders.", "The ground state's moments on uranium are the spins alone, without the orbital moments that spin–orbit coupling brings. The real moments on uranium, and their order, may be quite different, or they may vanish.", "r²SCAN puts the filled 5f levels of uranium too high and the empty ones too low, so the real gap may be much wider than r²SCAN's.", "r²SCAN+rVV10 can choose the wrong magnetic order, or give one to a crystal that really has none."], "caution": "The crystal's structure or ground state is in some doubt; see the notes after the results.", "structure": {"cell": {"a": 8.119, "c": 21.81}, "sites": [["K", "3a", 0, 0, 0], ["K", "9e", 0.5, 0, 0], ["Y", "9d", 0.5, 0, 0.5], ["U", "3b", 0, 0, 0.5], ["S", "6c", 0, 0, 0.2347], ["S", "18h", 0.1637, 0.8363, 0.0979]], "relaxed_in": "r²SCAN+rVV10", "starting_structure": "a calculated one from the Alexandria database"}, "values": {"mean_charges_e": {"K": 0.8, "Y": 2.03, "U": 1.94, "S": -1.4}, "mean_basin_volumes_Å3": {"K": 20.7, "Y": 14.7, "U": 21.2, "S": 33.4}}, "ground_state": {"method": "r²SCAN+rVV10", "program": "our DFT code", "energy_above_hull_meV_per_atom": 6, "magnetic_order": "antiferromagnetic"}, "notes_on_the_results": {"notes": ["The remaining notes are on the crystal's structure and ground state.", "The ground state's band edges weren't searched for again with spin–orbit coupling, so its gap with that may be too wide."]}, "run_times": {"this_property": ["Our DFT code, r²SCAN+rVV10 single point with Bader charges (32 atoms, 432 k-points, spin-polarised): 17 min on 16 vCPUs (Intel Xeon)."]}}